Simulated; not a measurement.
{"formula": "C13H8BrN3O", "space_group": "P-1", "property": "relaxed structure and formation energy", "method": {"name": "r²SCAN+rVV10", "program": "dft", "known_error": "On molecular and organic crystals with hydrogen in our tests, none with a Hubbard U, it put 14 formation energies 0.1 eV per atom below their measured enthalpies, and made volumes 5% too small, on average. Its competing phases and elements may have used any of our builds. Put on one zero, their energies agreed within 0.13 meV per atom in nine of ten, but about one magnetic run in fifty ended in another state."}, "notes": ["The hull is built from a list of measured and predicted phases of these elements, in the same method. Most of those were relaxed by a learned potential and then loosely by DFT, which in a few left the potential's cell as it was.", "The formation energy leaves out zero-point energy, which matters with so much hydrogen, and in our tests those of compounds rich in N–H bonds lay 0.06 to 0.19 eV per atom below their measured enthalpies.", "The cohesive energy is relative to free atoms, and not to free molecules.", "An organic compound can lie far above the hull and still keep, since its bonds change only over high barriers.", "The groups are judged by their atoms' distances, and leave out bonds to metals.", "A label such as C1 counts that element's sites, in the structure's order.", "The formation energy is relative to graphite, H₂ molecules, O₂ molecules, N₂ molecules and solid Br₂.", "Our list of phases has no other structure of this formula, so none was compared.", "In a crystal of molecules, the gap in r²SCAN+rVV10 was typically 35 to 45% narrower than by G₀W₀ in our tests."], "values": {"formation_energy_eV_per_atom": 0.05, "energy_above_hull_meV_per_atom": 365, "cohesive_energy_eV_per_atom": 5.24, "band_gap_eV": 2.65, "gap_is_direct": true, "least_direct_gap_eV": 2.65, "density_g_per_cm3": 1.8, "volume_Å3_per_atom": 10.71, "magnetic_order": "none", "covalent_groups_of_non_metals_per_formula_unit": {"C13H8BrN3O": 1}, "dimensions_of_bonding": 0, "is_polar": false, "nearest_neighbours_Å": {"H–N": 1.03, "C–H": 1.08, "C–C": 1.21, "C–O": 1.22, "C–N": 1.33, "C–Br": 1.79}, "neighbours": {"C1, C3, C9 and C10": "1 H at 1.08 Å and 2 C at 1.38 to 1.40 Å (C–C–C 118 to 120°)", "C2 and C8": "3 C at 1.39 to 1.49 Å", "C4, C5 and C6": "1 H at 1.08 Å, 1 N at 1.33 to 1.34 Å and 1 C at 1.39 to 1.40 Å (N–C–C 123 to 124°)", "C7": "2 C at 1.21 and 1.41 Å (173° apart)", "C11": "2 N at 1.34 and 1.39 Å and 1 C at 1.40 Å", "C12": "1 C at 1.21 Å and 1 Br at 1.79 Å (C–C–Br 177°)", "C13": "1 O at 1.22 Å, 1 N at 1.37 Å and 1 C at 1.49 Å", "H1, H2, H3, H4, H5, H6 and H7": "1 C at 1.08 Å", "H8": "1 N at 1.03 Å, facing 1 N at 2.08 Å (N–H···N 162°)", "O": "1 C at 1.22 Å", "N1 and N2": "2 C at 1.33 to 1.34 Å (118° apart)", "N3": "1 H at 1.03 Å and 2 C at 1.37 and 1.39 Å (C–N–C 128°)", "Br": "1 C at 1.79 Å"}, "lowest_mixture_of_other_formulas": [{"formula": "C", "share_of_atoms": 0.462}, {"formula": "NH4Br", "space_group": "P-43m", "share_of_atoms": 0.231, "formation_energy_eV_per_atom": -0.6, "structure_is_from": "the Materials Project"}, {"formula": "NH4CH2O2N", "space_group": "Ibam", "share_of_atoms": 0.211, "formation_energy_eV_per_atom": -0.731, "structure_is_from": "the Materials Project"}, {"formula": "C3H6N6", "space_group": "P2_1/c", "share_of_atoms": 0.096, "formation_energy_eV_per_atom": -0.23}], "energy_above_that_mixture_meV_per_atom": 365}, "structure": {"cell": {"a": 6.689, "b": 9.09, "c": 10.067, "alpha": 111.97, "beta": 93.15, "gamma": 98.72}, "sites": [["C", "2i", 0.036, 0.3146, 0.4261], ["C", "2i", 0.0459, 0.2746, 0.7817], ["C", "2i", 0.0422, 0.5876, 0.1887], ["C", "2i", 0.0657, 0.8704, 0.3215], ["C", "2i", 0.1021, 0.7339, 0.6969], ["C", "2i", 0.127, 0.1464, 0.1576], ["C", "2i", 0.233, 0.2725, 0.853], ["C", "2i", 0.2284, 0.2752, 0.4121], ["C", "2i", 0.2292, 0.5984, 0.2606], ["C", "2i", 0.2742, 0.1876, 0.2748], ["C", "2i", 0.3251, 0.7493, 0.3635], ["C", "2i", 0.3869, 0.2539, 0.9091], ["C", "2i", 0.3831, 0.3366, 0.5425], ["H", "2i", -0.0042, 0.3829, 0.5313], ["H", "2i", 0.0032, 0.9799, 0.3479], ["H", "2i", 0.0367, 0.5277, 0.8903], ["H", "2i", 0.1599, 0.0801, 0.0492], ["H", "2i", 0.2514, 0.7006, 0.6886], ["H", "2i", 0.3012, 0.4946, 0.2391], ["H", "2i", 0.4219, 0.1538, 0.2574], ["H", "2i", 0.4382, 0.1074, 0.4829], ["O", "2i", 0.4048, 0.4752, 0.6312], ["N", "2i", 0.0584, 0.8156, 0.8297], ["N", "2i", 0.2461, 0.8833, 0.391], ["N", "2i", 0.4961, 0.2254, 0.548], ["Br", "2i", 0.3934, 0.7814, 0.0055]], "relaxed_in": "r²SCAN+rVV10", "before_relaxation": {"source": "a measured one from the Crystallography Open Database", "space_group": "P-1", "cell": {"a": 6.751, "b": 9.225, "c": 10.242, "alpha": 112.51, "beta": 93.86, "gamma": 97.72}, "sites": [["C", "2i", 0.0374, 0.3131, 0.4248], ["C", "2i", 0.041, 0.2721, 0.7806], ["C", "2i", 0.0455, 0.591, 0.1916], ["C", "2i", 0.0698, 0.8714, 0.3204], ["C", "2i", 0.0997, 0.7351, 0.6973], ["C", "2i", 0.129, 0.1488, 0.1592], ["C", "2i", 0.2298, 0.2698, 0.852], ["C", "2i", 0.2295, 0.2755, 0.4108], ["C", "2i", 0.2309, 0.6009, 0.2633], ["C", "2i", 0.2754, 0.1902, 0.2753], ["C", "2i", 0.3259, 0.7501, 0.3644], ["C", "2i", 0.3819, 0.2537, 0.9077], ["C", "2i", 0.3837, 0.3362, 0.541], ["H", "2i", 0.0015, 0.3695, 0.5141], ["H", "2i", 0.015, 0.9636, 0.3395], ["H", "2i", 0.0221, 0.5068, 0.8752], ["H", "2i", 0.1612, 0.0931, 0.0686], ["H", "2i", 0.2285, 0.7107, 0.6872], ["H", "2i", 0.2908, 0.5111, 0.245], ["H", "2i", 0.4017, 0.1613, 0.2624], ["H", "2i", 0.45, 0.1281, 0.489], ["O", "2i", 0.4048, 0.4727, 0.6292], ["N", "2i", 0.0568, 0.8148, 0.8287], ["N", "2i", 0.2491, 0.8839, 0.3909], ["N", "2i", 0.4953, 0.2249, 0.5469], ["Br", "2i", 0.3955, 0.779, 0.0062]]}}, "measured": ["Measured at 100 K: a = 6.751 Å, b = 9.225 Å, c = 10.242 Å, α = 112.51°, β = 93.86° and γ = 97.72° (Abeysekera et al., Organic & biomolecular chemistry, 2021; COD 7158183). The relaxed volume is 3.8% smaller. In the measured cell, the relaxed fractional coordinates put every atom but H within 0.04 Å of its measured place, and every H within 0.21 Å. A measured place of H is often rough, above all where it was found with X-rays, which hardly see H and put it too near the atom that it is bonded to."], "notes_on_the_results": {"notes": ["DFT reaches this structure both by itself and after a learned potential has taken the relaxation's first steps. No distortion of lower symmetry was looked for, except any that an order of spins or orbitals brings, so the crystal may be unstable against one.", "The strongest bonds, judged by their lengths, form separate C₁₃H₈ON₃Br groups, and the shortest contact between those is H–N at 2.08 Å. Between atoms other than H it is N–Br at 2.91 Å.", "No moments survive from a start with parallel spins.", "The band gap is direct, at a point near k = (0, 0, 0.25). The valence bands are as high at the zone-boundary point k = (0, 0.5, 0), to within 0.01 eV. The conduction bands are as low at the zone-boundary point k = (0, 0, 0.5), to within 0.01 eV. Here k is in the reciprocal axes of the conventional cell."]}, "run_times": {"relaxation_and_ground_state": ["The learned potential PET-MAD, first guess at the structure, which DFT may not use (52 atoms): 22 s on 4 vCPUs (Intel Xeon).", "r²SCAN+rVV10 single point, 2 runs (52 atoms, spin-polarised): 14 s (16 k-points) and 17 s (24 k-points) on 16 vCPUs (AMD EPYC).", "r²SCAN+rVV10 relaxation, 4 runs (52 atoms): from 14 s (24 k-points, 2 steps) to 36 s (16 k-points, 15 steps) on 16 vCPUs (AMD EPYC), summing to 82 s.", "r²SCAN+rVV10 single point with band energies, 2 runs (52 atoms, 24 k-points): 14 s (bands at 31 k-points) and 23 s (bands at 76 k-points) on 16 vCPUs (AMD EPYC).", "Together these used 41 vCPU-minutes."]}}